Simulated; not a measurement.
{"material": "amorphous SiO₂/largely crystalline HfO₂ with an oxide layer of 75% Ce and 25% Ac", "family": "dipole layers between amorphous silica and largely crystalline hafnia", "design": {"dopant": "Ac", "codopant": "Ce", "share": 75}, "added_cations_1e14_per_cm2": {"Ac": 1.81, "Ce": 5.44}, "method": "Learned potentials made this structure. NEP89 quenched the two films, and PET-MAD relaxed them, and then, with every mass set to 25 u, melted the middle of the stack at 5000 K, held it at 3200 K for 4.5 ps, cooled it to 1400 K in 9 ps and then to 100 K, and relaxed it. r²SCAN at 500 eV (PAW, Γ point, dipole correction) then relaxed it for up to 12 steps, towards 0.12 eV/Å. Atoms tagged 0 stayed where the potentials put them, and those tagged 2 moved as one body. The undoped stacks' and crystalline oxides' values were calculated beforehand in the DFT code, with the same PAW files. A threshold shift is the vacuum step of a blank, which is the same stack with a layer of HfO₂, less this stack's.", "check_against_measurements": "This method missed its check: for six elements, differences between mean shifts were 0.32 V off, where 0.25 was allowed and predicting no change gives 0.44. That supports a large change's direction, and not its size. The other quantities are unchecked. No measured shift was compared for Ac. No measured shift was compared for Ce.", "limits": "There is no silicon channel, gate metal or fixed charge, and the layer was put at the interface by hand. The potentials have no explicit long-range electrostatics. PET-MAD's energies favour large dipoles more than r²SCAN's do, so it probably exaggerates differences between layers. The slab's free faces can set its gap. The melt's height is fixed by an assumed volume for each oxide, which the added thickness mostly repeats.", "note": "This is one small glass. Its step scatters from glass to glass by 0.6 to 1.2 V, depending on the layer, so only the mean of many is a prediction. A state's shares are as the DFT code divides it among the atoms, and another division would give other shares.", "zero_of_the_shifts": "The blank only adds HfO₂ to HfO₂, which should shift nothing, yet its vacuum step lies 0.26 ± 0.05 V from that of the stack with no layer, for an unknown cause. So the zero of these shifts is unsure by about that much, and those from the blank were mostly more negative than the measured ones.", "threshold_shift_of_all_cells_V": {"mean": -0.595, "standard_error": 0.069, "cells": 121, "mean_from_the_stack_with_no_layer": -0.328}, "r2SCAN": {"vacuum_step_hafnia_less_silica_eV": -1.844, "slab_gap_eV": 1.601, "highest_filled_state_shares": {"O": 0.95, "Si": 0.04, "Hf": 0.0, "Ce": 0.0, "Ac": 0.01}, "lowest_empty_state_shares": {"O": 0.05, "Si": 0.0, "Hf": 0.0, "Ce": 0.95, "Ac": 0.0}, "threshold_shift_V": 0.067, "largest_force_left_eV_per_angstrom": 0.086, "dopants": {"Ac": {"effective_coordination_number": 4.63, "oxygen_bond_angstrom": 2.487, "share_of_its_oxygens_on_Si": 0.55, "share_of_its_oxygens_on_Hf": 0.55}, "Ce": {"effective_coordination_number": 5.88, "oxygen_bond_angstrom": 2.282, "share_of_its_oxygens_on_Si": 0.28, "share_of_its_oxygens_on_Hf": 0.76}}, "Si_O_Si_bridges": 40, "oxygens_on_one_Si": 16, "O_O_bonds": 0}, "structure_from_the_learned_potentials": {"cell_angstrom": [10.5, 10.5, 30.0], "elements": "O O Si O Si Si Si O O O O Si O O O O O O O Si O Si O Si O Si Si O O Si O Si O O O O O Si O O Si O Si Si O O Si O O O O Si Si O O O Si O Si O O O O O O O O Si O Si Si O O O O O Hf O O Hf Hf Hf O O Hf O O O O O Hf O O Hf Hf Hf Hf O O O O O Hf O Hf O O O Hf O O O O O O O Hf Hf Hf Hf Hf O Hf Hf O O O O O O Hf O O Hf O O O Hf O O Hf O O O O Ce Ce Ac O O O O O O Ce Ce O Ce O O Ce O O O O O Ac", "tags": "10101110010010010110101010010010010000111011101000000100111001110110001011212111111121122221121212111121122121122222111111212111111121111221111111111111111111111111111", "positions_angstrom": [[3.609, 1.339, 10.04], [4.858, 1.587, 7.661], [4.946, 6.833, 9.567], [4.294, 5.002, 6.74], [0.682, 3.764, 11.665], [2.718, 1.264, 11.384], [9.574, 5.769, 17.116], [9.667, 4.363, 6.144], [8.791, 8.791, 8.287], [1.636, 2.466, 11.424], [9.619, 6.216, 7.807], [8.195, 3.984, 6.765], [5.513, 4.844, 14.795], [8.882, 0.385, 5.193], [7.023, 5.058, 6.409], [10.103, 3.958, 10.464], [2.601, 3.229, 5.928], [1.816, 10.414, 11.335], [10.367, 3.287, 13.032], [2.325, 1.642, 6.029], [4.396, 3.938, 12.246], [7.65, 1.052, 6.039], [5.803, 7.946, 10.39], [9.894, 7.629, 8.544], [5.752, 9.196, 12.735], [5.708, 5.776, 6.996], [1.197, 8.036, 6.268], [5.553, 7.392, 14.958], [0.794, 8.129, 7.865], [0.125, 5.529, 6.714], [0.131, 8.632, 12.382], [8.999, 10.402, 8.293], [2.305, 1.253, 7.632], [0.524, 6.006, 16.442], [0.942, 1.291, 5.286], [7.701, 0.554, 7.591], [5.988, 5.991, 8.584], [3.509, 1.893, 8.539], [8.022, 8.299, 11.668], [9.379, 6.369, 12.611], [3.468, 5.242, 11.997], [0.524, 9.231, 5.415], [8.146, 0.916, 10.85], [6.566, 9.02, 11.364], [4.459, 1.21, 19.81], [8.339, 3.732, 8.362], [4.522, 6.12, 14.776], [3.242, 3.494, 8.548], [4.696, 9.592, 7.105], [5.389, 7.23, 6.335], [7.774, 2.646, 5.986], [4.857, 0.524, 6.404], [4.173, 8.086, 7.012], [7.678, 5.067, 10.632], [3.883, 7.493, 8.506], [3.593, 0.827, 5.42], [8.496, 3.879, 9.986], [6.839, 10.454, 10.652], [9.559, 7.645, 11.68], [1.544, 5.079, 7.374], [6.196, 0.616, 5.505], [2.707, 8.833, 13.219], [4.088, 5.991, 10.665], [10.03, 7.417, 10.139], [0.556, 6.672, 5.647], [9.264, 0.4, 9.794], [1.844, 4.943, 11.861], [10.387, 0.167, 5.773], [2.803, 8.039, 6.152], [2.924, 4.26, 7.143], [1.4, 9.579, 12.656], [10.269, 0.291, 7.383], [5.07, 2.829, 21.575], [8.58, 0.998, 22.003], [6.138, 4.496, 22.983], [9.291, 4.196, 17.583], [1.864, 6.243, 23.96], [5.09, 6.252, 21.503], [1.551, 3.157, 18.196], [1.812, 6.146, 20.178], [8.601, 2.279, 13.643], [7.489, 0.591, 16.292], [3.022, 3.696, 14.826], [8.541, 8.182, 21.978], [9.549, 0.994, 23.738], [1.749, 0.963, 19.725], [6.256, 1.244, 17.874], [6.137, 0.996, 22.991], [8.335, 2.744, 24.085], [3.193, 7.994, 23.922], [7.026, 6.248, 22.365], [0.49, 7.656, 20.508], [2.44, 5.967, 18.286], [1.864, 9.74, 23.964], [4.084, 7.98, 22.062], [7.027, 2.745, 22.366], [1.448, 2.95, 20.247], [8.333, 6.238, 24.081], [7.733, 8.468, 18.344], [7.861, 6.308, 20.536], [3.497, 9.724, 18.44], [10.02, 9.867, 19.939], [9.55, 4.494, 23.725], [6.738, 1.431, 14.612], [2.275, 4.568, 16.681], [3.189, 0.992, 23.911], [0.112, 2.736, 23.022], [0.772, 3.416, 15.842], [7.027, 9.746, 22.369], [8.534, 4.346, 21.94], [3.123, 7.873, 20.135], [8.332, 9.74, 24.091], [0.111, 6.242, 23.024], [0.111, 9.74, 23.033], [6.136, 7.996, 22.992], [0.824, 4.489, 24.798], [4.134, 4.554, 22.117], [4.135, 0.994, 22.0], [10.24, 2.376, 17.307], [8.725, 4.558, 19.779], [6.974, 7.929, 16.553], [9.153, 1.823, 15.516], [9.549, 7.994, 23.734], [3.246, 7.749, 17.598], [3.191, 4.496, 23.91], [8.4, 9.32, 15.832], [3.075, 4.344, 20.326], [2.606, 9.765, 21.996], [2.92, 8.808, 15.917], [8.38, 6.458, 16.247], [8.983, 7.985, 19.913], [5.074, 9.684, 21.436], [0.823, 0.994, 24.807], [8.758, 0.935, 19.905], [3.943, 3.346, 17.441], [7.432, 2.579, 20.333], [2.635, 6.242, 22.11], [1.863, 2.741, 23.958], [0.822, 7.988, 24.805], [7.378, 9.923, 20.359], [1.572, 9.411, 19.919], [9.503, 6.348, 18.673], [1.285, 8.613, 18.076], [2.538, 2.551, 22.041], [3.514, 1.299, 12.813], [4.359, 9.551, 14.401], [3.038, 1.237, 17.602], [7.128, 5.841, 12.701], [7.867, 2.471, 10.56], [5.244, 7.753, 17.863], [0.886, 0.033, 13.91], [8.678, 0.8, 12.367], [5.921, 9.732, 16.292], [3.638, 1.124, 15.449], [1.668, 2.06, 14.433], [5.054, 2.852, 14.021], [9.957, 2.553, 19.6], [5.514, 3.114, 19.024], [3.809, 6.218, 13.293], [8.864, 0.926, 17.862], [5.608, 9.783, 18.951], [3.468, 6.166, 16.014], [1.075, 0.874, 16.64], [0.384, 4.725, 20.412], [6.901, 4.548, 18.802], [7.248, 3.581, 13.242], [0.368, 8.956, 15.906]]}, "structure_after_r2SCAN": {"cell_angstrom": [10.5, 10.5, 30.0], "elements": "O O Si O Si Si Si O O O O Si O O O O O O O Si O Si O Si O Si Si O O Si O Si O O O O O Si O O Si O Si Si O O Si O O O O Si Si O O O Si O Si O O O O O O O O Si O Si Si O O O O O Hf O O Hf Hf Hf O O Hf O O O O O Hf O O Hf Hf Hf Hf O O O O O Hf O Hf O O O Hf O O O O O O O Hf Hf Hf Hf Hf O Hf Hf O O O O O O Hf O O Hf O O O Hf O O Hf O O O O Ce Ce Ac O O O O O O Ce Ce O Ce O O Ce O O O O O Ac", "tags": "10101110010010010110101010010010010000111011101000000100111001110110001011212111111121122221121212111121122121122222111111212111111121111221111111111111111111111111111", "positions_angstrom": [[3.605, 1.321, 10.026], [4.858, 1.587, 7.661], [4.932, 6.81, 9.548], [4.294, 5.002, 6.74], [0.618, 3.726, 11.598], [2.656, 1.194, 11.311], [9.471, 5.684, 16.918], [9.667, 4.363, 6.144], [8.791, 8.791, 8.287], [1.585, 2.405, 11.455], [9.619, 6.216, 7.807], [8.195, 3.984, 6.765], [5.412, 4.794, 14.713], [8.882, 0.385, 5.193], [7.023, 5.058, 6.409], [10.086, 3.92, 10.378], [2.601, 3.229, 5.928], [1.734, 10.36, 11.166], [10.266, 3.249, 12.939], [2.325, 1.642, 6.029], [4.266, 3.85, 12.129], [7.65, 1.052, 6.039], [5.78, 7.89, 10.416], [9.894, 7.629, 8.544], [5.768, 9.188, 12.697], [5.708, 5.776, 6.996], [1.197, 8.036, 6.268], [5.444, 7.335, 14.815], [0.794, 8.129, 7.865], [0.125, 5.529, 6.714], [0.104, 8.543, 12.375], [8.999, 10.402, 8.293], [2.305, 1.253, 7.632], [0.414, 5.93, 16.232], [0.942, 1.291, 5.286], [7.701, 0.554, 7.591], [5.988, 5.991, 8.584], [3.509, 1.893, 8.539], [8.021, 8.308, 11.598], [9.295, 6.326, 12.582], [3.385, 5.185, 11.893], [0.524, 9.231, 5.415], [8.111, 0.885, 10.81], [6.563, 9.01, 11.317], [4.307, 1.121, 19.582], [8.339, 3.732, 8.362], [4.42, 6.061, 14.668], [3.242, 3.494, 8.548], [4.696, 9.592, 7.105], [5.389, 7.23, 6.335], [7.774, 2.646, 5.986], [4.857, 0.524, 6.404], [4.173, 8.086, 7.012], [7.656, 5.059, 10.598], [3.883, 7.493, 8.506], [3.593, 0.827, 5.42], [8.467, 3.865, 9.968], [6.804, 10.434, 10.568], [9.515, 7.585, 11.645], [1.544, 5.079, 7.374], [6.196, 0.616, 5.505], [2.714, 8.759, 12.985], [4.053, 5.938, 10.601], [10.041, 7.381, 10.128], [0.556, 6.672, 5.647], [9.27, 0.406, 9.791], [1.762, 4.911, 11.76], [10.387, 0.167, 5.773], [2.803, 8.039, 6.152], [2.924, 4.26, 7.143], [1.383, 9.506, 12.494], [10.269, 0.291, 7.383], [4.948, 2.722, 21.357], [8.46, 0.898, 21.779], [6.017, 4.387, 22.759], [9.201, 4.113, 17.381], [1.742, 6.134, 23.736], [4.976, 6.141, 21.271], [1.438, 3.063, 18.007], [1.671, 6.038, 19.992], [8.482, 2.286, 13.512], [7.391, 0.5, 16.11], [2.925, 3.634, 14.689], [8.41, 8.067, 21.764], [9.428, 0.885, 23.513], [1.597, 0.866, 19.497], [6.207, 1.149, 17.744], [6.016, 0.887, 22.766], [8.214, 2.635, 23.86], [3.072, 7.885, 23.697], [6.905, 6.14, 22.14], [0.369, 7.564, 20.333], [2.288, 5.869, 18.109], [1.743, 9.631, 23.739], [3.963, 7.872, 21.834], [6.906, 2.636, 22.141], [1.314, 2.854, 20.05], [8.212, 6.129, 23.856], [7.631, 8.375, 18.153], [7.75, 6.202, 20.32], [3.383, 9.634, 18.253], [9.896, 9.774, 19.755], [9.429, 4.386, 23.501], [6.6, 1.355, 14.457], [2.141, 4.493, 16.509], [3.068, 0.883, 23.687], [-0.009, 2.627, 22.797], [0.662, 3.339, 15.658], [6.906, 9.637, 22.144], [8.405, 4.246, 21.727], [2.998, 7.758, 19.911], [8.211, 9.631, 23.866], [-0.01, 6.133, 22.8], [-0.01, 9.631, 22.809], [6.015, 7.887, 22.768], [0.703, 4.38, 24.573], [4.016, 4.45, 21.904], [4.016, 0.89, 21.778], [10.127, 2.279, 17.116], [8.593, 4.445, 19.559], [6.873, 7.846, 16.379], [8.997, 1.811, 15.37], [9.428, 7.885, 23.509], [3.124, 7.654, 17.444], [3.07, 4.387, 23.685], [8.259, 9.229, 15.61], [2.939, 4.238, 20.133], [2.485, 9.653, 21.771], [2.83, 8.699, 15.734], [8.27, 6.377, 16.064], [8.878, 7.882, 19.712], [4.952, 9.579, 21.204], [0.702, 0.885, 24.582], [8.625, 0.828, 19.675], [3.825, 3.203, 17.265], [7.316, 2.5, 20.119], [2.531, 6.14, 21.902], [1.741, 2.632, 23.734], [0.701, 7.88, 24.581], [7.26, 9.824, 20.146], [1.433, 9.312, 19.729], [9.414, 6.264, 18.47], [1.176, 8.526, 17.882], [2.412, 2.422, 21.822], [3.461, 1.168, 12.729], [4.26, 9.538, 14.276], [2.877, 1.128, 17.424], [6.989, 5.883, 12.626], [7.852, 2.456, 10.576], [5.134, 7.672, 17.694], [0.902, -0.032, 13.748], [8.6, 0.731, 12.338], [5.8, 9.669, 16.18], [3.55, 1.05, 15.307], [1.587, 2.009, 14.248], [4.995, 2.81, 13.89], [9.829, 2.445, 19.392], [5.401, 3.02, 18.824], [3.721, 6.146, 13.189], [8.792, 0.784, 17.651], [5.491, 9.694, 18.74], [3.355, 6.088, 15.884], [0.961, 0.814, 16.404], [0.248, 4.616, 20.212], [6.8, 4.459, 18.564], [7.087, 3.554, 13.155], [0.247, 8.819, 15.64]]}, "run_times": ["melt and quench of 2 cells with the learned potential PET-MAD, 64 runs (167 atoms): 2,176 to 5,663 s each on 4 vCPUs (AMD EPYC, Intel Xeon).", "r²SCAN relaxation, 126 runs (167 atoms): 623 to 8,731 s each on 16 vCPUs (AMD EPYC, Intel Xeon).", "HSE06 single point, 4 runs (167 atoms): 1,169 to 1,828 s each on 16 vCPUs (AMD EPYC, Intel Xeon).", "r²SCAN relaxation, with no result as it passed its time limit: 21,604 s on 16 vCPUs (Intel Xeon)."]}